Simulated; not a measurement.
{"formula": "EuCo2Al9", "space_group": "P6/mmm", "property": "Bader charges", "method": {"name": "r²SCAN, with Bader's analysis of the density", "program": "our DFT code", "known_error": "In our tests on over 100 crystals, our DFT code's and VASP's mean charges of an element differed by 0.01 e in the median, and by about 0.3 e at most, in perchlorates, where our DFT code's match a calculation with all the electrons."}, "notes": ["Sites are numbered by element in the order of the structure's list, and are given only where an element's atoms differ by 0.05 e or more.", "A Bader charge is not an oxidation state: in a salt it's usually smaller, and in an alloy it also counts how the atoms share the space.", "Our own script averages the atoms' charges, and gives any maximum of the density on a bond between two like atoms of a non-metal or metalloid to those atoms.", "Electrons between the atoms, as in an electride, count as an atom's unless the density has a maximum there.", "The remaining notes are on the crystal's structure and ground state.", "r²SCAN puts Eu's filled 4f levels too high, which narrows the gap of a compound of divalent Eu or closes it, and its volume can be 5% too small.", "r²SCAN can choose the wrong magnetic order in a metal."], "caution": "The crystal's structure or ground state is in some doubt; see the notes after the results.", "values": {"mean_charges_e": {"Eu": 1.28, "Co": -5.28, "Al": 1.03}, "charges_of_unlike_sites_e": {"Al1": 1.6, "Al2": 0.75}, "mean_basin_volumes_Å3": {"Eu": 22.5, "Co": 34.4, "Al": 12.7}}, "structure": {"cell": {"a": 7.818, "c": 3.882}, "sites": [["Eu", "1a", 0, 0, 0], ["Co", "2c", "1/3", "2/3", 0], ["Al", "3f", 0.5, 0, 0], ["Al", "6m", 0.2141, 0.4282, 0.5]], "relaxed_in": "r²SCAN", "starting_structure": "a measured one from the Crystallography Open Database"}, "ground_state": {"method": "r²SCAN", "program": "our DFT code", "energy_above_hull_meV_per_atom": 0, "magnetic_order": "ferromagnetic", "kind_of_order_is_decided_in_this_method": false}, "notes_on_the_results": {"notes": ["The remaining notes are on the crystal's structure and ground state.", "The magnetic order is undecided, since the lowest states are too close to rank with confidence."]}, "run_times": {"this_property": ["Our DFT code, r²SCAN single point with Bader charges (12 atoms, 624 k-points, spin-polarised): 36 s on 16 vCPUs (AMD EPYC)."]}}